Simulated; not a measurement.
{"formula": "RbBiCoF6", "space_group": "P3", "property": "relaxed structure and formation energy", "method": {"name": "r²SCAN+U (U = 2.3 eV on Co)", "program": "dft", "known_error": "On oxides and halides with a U in our tests, it missed measured formation enthalpies by 0.03 eV per atom and volumes by 1% on average. Its competing phases and elements may have used any of our builds. Put on one zero, their energies agreed within 0.13 meV per atom in nine of ten, but about one magnetic run in fifty ended in another state."}, "notes": ["The values with spin–orbit coupling rest on a further run, with no atom moved and the spins started along c. All the others leave it out. In our tests on four compounds of Pb, formation energies lay 0.12 eV per atom below measured enthalpies on average without the coupling, and 0.03 below with it.", "The hull is built from a list of measured and predicted phases of these elements, in the same method. Most of those were relaxed by a learned potential and then loosely by DFT, which in a few left the potential's cell as it was.", "The energies of the metals with a U, and of O₂, F₂ and Cl₂, each have a shift that is fitted to measured formation enthalpies.", "In our tests on fluorides of Cr and Co, the method favoured the metal's higher valence by about 0.2 eV per metal atom, which bears on the energy above the hull.", "A label such as F1 counts that element's sites, in the structure's order.", "The formation energy is relative to bcc Rb, rhombohedral Bi, Co's fitted energy and F₂'s fitted energy.", "Our list of phases has no other structure of this formula, so none was compared.", "In our tests on five chlorides and bromides, the gap in r²SCAN with a U was up to 1.5 eV too narrow. We have tested no fluoride, whose gap may be several eV too narrow.", "With spin–orbit coupling a gap in r²SCAN+U is usually too narrow, so it needn't be nearer the real one than the gap without.", "r²SCAN+U can choose the wrong magnetic order, or give one to a crystal that really has none."], "caution": "Some of these results are doubtful; see the notes after them.", "values": {"formation_energy_eV_per_atom": -2.588, "energy_above_hull_meV_per_atom": 74, "band_gap_eV": 3.85, "gap_is_direct": false, "least_direct_gap_eV": 4.01, "density_g_per_cm3": 5.04, "volume_Å3_per_atom": 17.11, "magnetic_order": "ferromagnetic", "kind_of_order_is_decided_in_this_method": false, "net_moment_μB_per_formula_unit": 3.0, "formation_energy_with_spin_orbit_eV_per_atom": -2.525, "band_gap_with_spin_orbit_eV": 3.55, "dimensions_of_bonding": 3, "is_polar": true, "nearest_neighbours_Å": {"Co–F": 2.02, "Bi–F": 2.2, "Rb–F": 2.75}, "neighbours": {"Rb": "6 F (3 at 2.75 and 3 at 2.79 Å) [RbF₆ octahedron, angles 70 to 105°; 3 more F at 3.48 Å]", "Bi": "6 F (3 at 2.20 and 3 at 2.35 Å)", "Co": "6 F (3 at 2.02 and 3 at 2.08 Å) [CoF₆ octahedron, angles 78 to 98°]", "F1": "1 Co at 2.08 Å, 1 Bi at 2.20 Å (Co–F–Bi 104°) and 1 Rb at 2.75 Å", "F2": "1 Co at 2.02 Å, 1 Bi at 2.35 Å (Co–F–Bi 101°) and 1 Rb at 2.79 Å"}, "shortest_distances_of_other_pairs_Å": {"Bi–Co": 3.38, "Rb–Co": 3.98}, "lowest_mixture_of_other_formulas": [{"formula": "RbBi3F10", "space_group": "Fm-3m", "share_of_atoms": 0.518, "formation_energy_eV_per_atom": -2.713, "structure_is_from": "the Materials Project"}, {"formula": "RbCoF3", "space_group": "Pm-3m", "share_of_atoms": 0.37, "formation_energy_eV_per_atom": -2.68, "structure_is_by_analogy": true}, {"formula": "CoF2", "space_group": "P4_2/mnm", "share_of_atoms": 0.111, "formation_energy_eV_per_atom": -2.363, "structure_is_from": "the Materials Project"}], "energy_above_that_mixture_meV_per_atom": 74}, "structure": {"cell": {"a": 5.802, "c": 5.282}, "sites": [["Rb", "1a", 0, 0, 0], ["Bi", "1b", "1/3", "2/3", 0.4933], ["Co", "1c", "2/3", "1/3", 0.4057], ["F", "3d", 0.0194, 0.4417, 0.2121], ["F", "3d", 0.3442, 0.2803, 0.6018]], "relaxed_in": "r²SCAN+U (U = 2.3 eV on Co)", "before_relaxation": {"source": "a calculated one from the Alexandria database", "space_group": "P3", "cell": {"a": 5.905, "c": 5.433}, "sites": [["Rb", "1a", 0, 0, 0], ["Bi", "1b", "1/3", "2/3", 0.4984], ["Co", "1c", "2/3", "1/3", 0.4339], ["F", "3d", 0.008, 0.4238, 0.2356], ["F", "3d", 0.3576, 0.3035, 0.6331]]}}, "notes_on_the_results": {"notes": ["DFT reaches this structure both by itself and after a learned potential has taken the relaxation's first steps. No distortion of lower symmetry was looked for, except any that an order of spins or orbitals brings, so the crystal may be unstable against one.", "Another state ties with parallel spins, which are shown by convention.", "The lowest orders that were compared lie within 1 meV per magnetic atom of each other, so in this method the crystal would order only below about 10 K, if at all, unless other pairs of spins couple more strongly.", "Through its 6 F, Bi shares edges with 3 Co. Through its 6 F, Co shares edges with 3 Bi. That count leaves out Rb.", "The magnetic order is undecided, since the lowest states are too close to rank with confidence.", "The gap depends on the order: in r²SCAN+U and on the same k-points, another state, with opposed spins and no net moment, has a gap that is 0.13 eV wider.", "Occupations of the d shells' natural orbitals, out of 1 for each spin, with U = 2.3 eV on Co: Co, majority 1.00 × 5 and minority 1.00 × 2, 0.09 × 2, 0.03.", "The electrons with a U may settle in several states, and this is the lowest that a search found in this cell.", "The band gap is indirect, from a point near k = (0.67, −0.33, 0.08) to A. Both edges of the gap belong to the minority spin. The least direct gap within one spin lies at a point near k = (0.66, −0.33, 0.05). Here k is in the reciprocal axes of the conventional cell."]}, "run_times": {"relaxation_and_ground_state": ["The learned potential PET-OMat, first guess at the structure, which DFT may not use (9 atoms): 9 s on 4 vCPUs (AMD EPYC).", "r²SCAN+U single point, 11 runs: from 7 s (9 atoms, 80 k-points, light settings) to 28 s (9 atoms, 80 k-points, spin-polarised) on 4 vCPUs (Intel Xeon), summing to 3.0 min.", "r²SCAN+U single point, 5 runs (spin-polarised): from 9 s (18 atoms, 40 k-points, light settings) to 73 s (18 atoms, 192 k-points) on 16 vCPUs (Intel Xeon), summing to 2.8 min.", "r²SCAN+U search for the lowest filling of the orbitals, 3 runs (9 atoms, 18 k-points, spin-polarised, light settings): 11 s to 2.5 min each on 4 vCPUs (Intel Xeon), summing to 3.1 min.", "r²SCAN+U relaxation, 3 runs (9 atoms, spin-polarised): from 23 s (4×4×4 k-mesh, 9 steps) to 34 s (80 k-points, 2 steps) on 16 vCPUs (Intel Xeon), summing to 80 s.", "r²SCAN+U single point with band energies, 3 runs (9 atoms, 384 k-points, spin-polarised): from 23 s (bands at 92 k-points) to 32 s (bands at 66 k-points) on 16 vCPUs (Intel Xeon), summing to 79 s.", "r²SCAN+U single point with band energies (9 atoms, 4×4×4 k-mesh, bands at 16 k-points, spin-polarised): 24 s on 4 vCPUs (Intel Xeon).", "r²SCAN+U+SOC single point with band energies, 2 runs (9 atoms, 4×4×4 k-mesh): 17 s (bands at 16 k-points) and 21 s (with a search for the band edges over many further k-points) on 16 vCPUs (Intel Xeon).", "Together these used 2.1 vCPU-hours."]}}